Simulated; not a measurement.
{"formula": "Zr3NbGa2C2", "space_group": "P3m1", "property": "relaxed structure and formation energy", "method": {"name": "r²SCAN", "program": "dft", "known_error": "On alloys and other crystals with few anions or none in our tests, it missed measured formation enthalpies by 0.05 eV per atom and volumes by 1.5% on average. Its competing phases and elements may have used any of our builds. Put on one zero, their energies agreed within 0.13 meV per atom in nine of ten, but about one magnetic run in fifty ended in another state."}, "notes": ["A learned potential took the relaxation's first steps, and DFT finished it. No distortion of lower symmetry was looked for, except any that an order of spins or orbitals brings, so the crystal may be unstable against one.", "The hull is built from a list of measured and predicted phases of these elements, in the same method. Most of those were relaxed by a learned potential and then loosely by DFT, which in a few left the potential's cell as it was.", "In our tests the cohesive energies of 22 transition metals missed by 0.4 eV per atom on average, and a compound carries its elements' errors in proportion.", "The states at the Fermi level are averaged over about 0.1 eV.", "A label such as Zr1 counts that element's sites, in the structure's order.", "The formation energy is relative to ω-Zr (lower in r²SCAN than its usual form), bcc Nb, α-Ga and graphite.", "Our list of phases has no other structure of this formula, so none was compared."], "values": {"formation_energy_eV_per_atom": -0.769, "energy_above_hull_meV_per_atom": 43, "cohesive_energy_eV_per_atom": 6.32, "band_gap_eV": 0.0, "states_at_fermi_level_per_eV_per_atom": 0.37, "unenhanced_sommerfeld_coefficient_mJ_per_K2_per_mol_of_atoms": 0.86, "density_g_per_cm3": 6.75, "volume_Å3_per_atom": 16.29, "magnetic_order": "none", "dimensions_of_bonding": 3, "is_polar": true, "nearest_neighbours_Å": {"Nb–C": 2.22, "Zr–C": 2.28, "Nb–Ga": 2.86, "Zr–Ga": 2.95}, "neighbours": {"Zr1": "3 C at 2.29 Å, 3 Ga at 2.97 Å, 3 Nb at 3.10 Å and 6 Zr at 3.28 Å", "Zr2 and Zr3": "3 C at 2.28 to 2.29 Å, 3 Ga at 2.95 to 2.97 Å and 9 Zr at 3.18 to 3.28 Å", "Nb": "3 C at 2.22 Å, 3 Ga at 2.86 Å, 3 Zr at 3.10 Å and 6 Nb at 3.28 Å", "Ga1": "3 Nb at 2.86 Å, 3 Zr at 2.95 Å and 6 Ga at 3.28 Å [anticuboctahedron]", "Ga2": "6 Zr at 2.97 Å and 6 Ga at 3.28 Å [anticuboctahedron]", "C1": "6 Zr (3 at 2.28 and 3 at 2.29 Å) [CZr₆ octahedron]", "C2": "3 Nb at 2.22 Å and 3 Zr at 2.29 Å [CNb₃Zr₃ octahedron, angles 87 to 95°]"}, "lowest_mixture_of_other_formulas": [{"formula": "Zr4GaC3", "space_group": "P6_3/mmc", "share_of_atoms": 0.417, "formation_energy_eV_per_atom": -0.941, "structure_is_from": "OQMD"}, {"formula": "Zr2Nb4Ga3C3", "space_group": "C2/c", "share_of_atoms": 0.375, "formation_energy_eV_per_atom": -0.715, "structure_is_from": "OQMD"}, {"formula": "ZrGa", "space_group": "I4_1/amd", "share_of_atoms": 0.208, "formation_energy_eV_per_atom": -0.724, "structure_is_from": "the Materials Project"}], "energy_above_that_mixture_meV_per_atom": 43}, "structure": {"cell": {"a": 3.279, "c": 13.998}, "sites": [["Zr", "1a", 0, 0, 0], ["Zr", "1a", 0, 0, 0.3266], ["Zr", "1b", "1/3", "2/3", 0.5094], ["Nb", "1b", "1/3", "2/3", 0.8244], ["Ga", "1a", 0, 0, 0.6712], ["Ga", "1b", "1/3", "2/3", 0.1631], ["C", "1c", "2/3", "1/3", 0.4174], ["C", "1c", "2/3", "1/3", 0.9075]], "relaxed_in": "r²SCAN", "before_relaxation": {"source": "a calculated one from the Open Quantum Materials Database", "space_group": "P3m1", "cell": {"a": 3.285, "c": 14.092}, "sites": [["Zr", "1a", 0, 0, 0], ["Zr", "1a", 0, 0, 0.3254], ["Zr", "1b", "1/3", "2/3", 0.5076], ["Nb", "1b", "1/3", "2/3", 0.8245], ["Ga", "1a", 0, 0, 0.6699], ["Ga", "1b", "1/3", "2/3", 0.1625], ["C", "1c", "2/3", "1/3", 0.416], ["C", "1c", "2/3", "1/3", 0.9079]]}}, "notes_on_the_results": {"notes": ["Through its 3 C, Zr1 shares edges with 3 Nb, and corners with 6 Zr (Zr–C–Zr 91°) and 3 Nb. Through their 3 C, Zr2 and Zr3 each share edges with 3 Zr, and corners with 9 Zr (Zr–C–Zr 91 to 180°). Through its 3 C, Nb shares edges with 3 Zr, and corners with 3 Zr and 6 Nb (Nb–C–Nb 95°). That count leaves out Ga.", "No lower state came from starting with parallel or opposed spins."]}, "run_times": {"relaxation_and_ground_state": ["The learned potential PET-MAD, first guess at the structure, which DFT may not use (8 atoms): 14 s on 4 vCPUs (Intel Xeon).", "r²SCAN single point, 8 runs: from 13 s (8 atoms, 98 k-points, spin-polarised) to 42 s (8 atoms, 900 k-points) on 4 vCPUs (Intel Xeon), summing to 3.4 min.", "r²SCAN single point, 2 runs (16 atoms, spin-polarised, light settings): 14 s (162 k-points) and 16 s (144 k-points) on 16 vCPUs (Intel Xeon).", "r²SCAN relaxation (8 atoms, 363 k-points, 5 steps): 6 s on 16 vCPUs (AMD EPYC).", "r²SCAN single point with band energies (8 atoms, 432 k-points, bands at 221 k-points): 9 s on 16 vCPUs (AMD EPYC).", "Together these used 26 vCPU-minutes."]}}